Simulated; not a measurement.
{"subject": "Segregation of Mo to the coincidence interface of Ir(111) with O-terminated α-quartz SiO2(0001)", "series": ["Guests at the coincidence interface of Ir(111) with O-terminated α-quartz SiO2(0001), in which the guest changes", "Mo at the interfaces of Ir (fcc), in which the other material or the faces that meet changes"], "method": "Plane-wave PAW r²SCAN, at a cutoff of 570 eV, with no spin–orbit coupling, zero-point energy or entropy. The periodic cell has 146 sites and one guest for every 0.83 nm² of the interface, 9.8 Å from its images. Its size is fixed, and its second interface, whose atoms are held, is 12.7 Å away across the Ir. The learned potential PET-MAD proposed forms at the interface from 41 starts. r²SCAN relaxed 8 of those forms, mostly the likeliest to be lowest. The perfect crystal, in a cell of 108 sites, was searched likewise. The starts had the guest both on sites and in holes, and an atom that it replaces goes to the perfect crystal. A guest beside a vacancy wasn't tried, and a large one may lie lower there. Nor was it tried on the sites of the SiO2 or inside that, where it may lie lower. Relaxations ran to 0.015 eV/Å, looser than the program's default, on 6 k-points with a Gaussian smearing of 0.25 eV. Each energy is a single point on 31 k-points, at a smearing of 0.15 eV, with a search for lower electronic states, extrapolated to no smearing. In those the program solves a few k-points and interpolates to the rest, which isn't its default, and the search's trials take a coarser mesh. The other cells' meshes are about as dense. The other methods are such single points on r²SCAN's lowest structures, scaled to their own volume of Ir: PBEsol (510 eV, lengths × 0.9959) and RPBE (510 eV, lengths × 1.011). Neighbours are an element's atoms up to 1.25 times as far as its nearest. A segregation energy is a form's energy less that of the guest's lowest form in the perfect crystal, so a negative one means that the interface binds it. Whether the guest would dissolve or precipitate isn't tested.", "known_errors": "In our tests on 6 cases at interfaces, twice the area moved the lowest segregation energy by 0.04 eV on average (8% of the mean size, and at most 0.11 eV), and the change in the work of separation by 0.07 eV on average (8% of the mean size, and at most 0.18 eV). Harder searches on other potentials found a form over 0.05 eV lower, in the bulk or at the interface, in none of 20 random cases, and on the faces in 4 of 20. None of those tests had a compound wire or SiO2. ", "lab_check": "Too few measurements could be compared to pass or fail our segregation energies at interfaces. Against the only one, a loosely measured enthalpy at Al's interface with Al₂O₃, r²SCAN bound the guest too weakly, by 57% of the measured size.", "clean_interface": {"method": "r²SCAN", "surface_cells_of_wire_and_partner": [13, 4], "angle_between_their_shortest_lattice_vectors_deg": 13.9, "wire_strain_percent": 0, "partner_principal_strains_percent": [-0.4, -0.4], "wire_thickness_A": 12.7, "partner_thickness_A": 11.1, "wire_atoms_in_a_full_layer": 13, "wire_atoms_added_at_the_interface": 0, "wires_outer_layers": [{"atoms": 13, "spacing_from_the_partners_first_layer_A": 1.86}], "pairs_across_the_interface": {"Ir-O": {"shortest_A": 1.94, "within_2.48_A": {"pairs_per_nm2": 14.4, "mean_A": 2.1}}, "Ir-Si": {"shortest_A": 3.01, "within_3.02_A": {"pairs_per_nm2": 1.2, "mean_A": 3.01}}}, "work_of_parting_one_layer_within_the_wire_J_m2": 5.17, "bonds_that_the_partners_bare_face_formed_A": {"O-O": [1.6, 1.61, 1.61, 1.61]}, "partner": "Every layer of it has distorted, by 0.25 to 0.74 Å.", "found_by": "learned potentials' searches over translations and the number of the wire's atoms, with the lowest forms relaxed in r²SCAN. The orientation and termination were chosen, and the interface was kept sharp."}, "in_the_perfect_crystal": [{"form": "in place of Ir", "r²SCAN": {"site_without_the_guest": {"neighbours": "12 Ir at a mean 2.72 Å", "Voronoi_volume_A3": 14.2}, "guest_to_neighbours_A": {"Ir": [2.7, 2.7, 2.7, 2.7, 2.7, 2.7, 2.7, 2.7, 2.7, 2.7, 2.7, 2.7]}, "guest_Voronoi_volume_A3": 14.0, "largest_move_of_the_host_A": 0.03, "guest_Bader_charge_e": 1.23}}], "at_the_interface": [{"form": "in place of Ir, 0.7 Å from the plane", "such_places_per_nm2": 1.2, "r²SCAN": {"site_without_the_guest": {"neighbours": "2 O at a mean 2.15 Å and 9 Ir at a mean 2.79 Å", "Voronoi_volume_A3": 13.6}, "guest_to_neighbours_A": {"O": [2.04, 2.06], "Ir": [2.64, 2.67, 2.72, 2.73, 2.74, 2.83, 2.92, 2.94, 2.99]}, "guest_Voronoi_volume_A3": 13.2, "largest_move_of_the_host_A": 0.13, "guest_Bader_charge_e": 1.54, "segregation_energy_eV": -1.23}}, {"form": "in place of Ir, 1.0 Å from the plane", "such_places_per_nm2": 1.2, "r²SCAN": {"site_without_the_guest": {"neighbours": "2 O at a mean 2.54 Å and 9 Ir at a mean 2.70 Å", "Voronoi_volume_A3": 14.3}, "guest_off_that_site_A": 0.5, "guest_to_neighbours_A": {"O": [2.1, 2.22, 2.25], "Ir": [2.67, 2.68, 2.69, 2.81, 2.82, 2.87, 2.95, 3.07, 3.11]}, "guest_Voronoi_volume_A3": 12.9, "largest_move_of_the_host_A": 0.94, "guest_Bader_charge_e": 1.56, "segregation_energy_eV": -0.78}}, {"form": "in place of Ir, 0.9 Å from the plane", "such_places_per_nm2": 1.2, "r²SCAN": {"site_without_the_guest": {"neighbours": "1 O at a mean 1.97 Å and 9 Ir at a mean 2.71 Å", "Voronoi_volume_A3": 13.3}, "guest_to_neighbours_A": {"O": [1.86]}, "guest_Voronoi_volume_A3": 13.3, "largest_move_of_the_host_A": 0.12, "guest_Bader_charge_e": 1.52, "segregation_energy_eV": -0.67}}, {"form": "in place of Ir, 0.9 Å from the plane", "such_places_per_nm2": 1.2, "r²SCAN": {"site_without_the_guest": {"neighbours": "1 O at a mean 1.98 Å and 9 Ir at a mean 2.71 Å", "Voronoi_volume_A3": 13.4}, "guest_to_neighbours_A": {"O": [1.87]}, "guest_Voronoi_volume_A3": 13.3, "largest_move_of_the_host_A": 0.11, "guest_Bader_charge_e": 1.51, "segregation_energy_eV": -0.62}}, {"form": "in place of Ir, 0.9 Å from the plane", "such_places_per_nm2": 1.2, "r²SCAN": {"site_without_the_guest": {"neighbours": "1 O at a mean 1.95 Å and 9 Ir at a mean 2.71 Å", "Voronoi_volume_A3": 13.3}, "guest_to_neighbours_A": {"O": [1.86]}, "guest_Voronoi_volume_A3": 13.2, "largest_move_of_the_host_A": 0.1, "guest_Bader_charge_e": 1.52, "segregation_energy_eV": -0.61}}, {"form": "in place of Ir, 0.9 Å from the plane (the tightest site)", "such_places_per_nm2": 1.2, "r²SCAN": {"site_without_the_guest": {"neighbours": "1 O at a mean 1.94 Å and 9 Ir at a mean 2.71 Å", "Voronoi_volume_A3": 13.2}, "guest_to_neighbours_A": {"O": [1.85]}, "guest_Voronoi_volume_A3": 13.1, "largest_move_of_the_host_A": 0.08, "guest_Bader_charge_e": 1.52, "segregation_energy_eV": -0.6}}, {"form": "in place of Ir, 1.0 Å from the plane (the roomiest site)", "such_places_per_nm2": 1.2, "r²SCAN": {"site_without_the_guest": {"neighbours": "9 Ir at a mean 2.69 Å, 5 O at a mean 3.34 Å and 2 Si at a mean 3.95 Å", "Voronoi_volume_A3": 16.3}, "guest_to_neighbours_A": {"Ir": [2.58, 2.59, 2.62, 2.67, 2.68, 2.7, 2.72, 2.73, 2.76], "O": [3.01, 3.3, 3.41, 3.42, 3.45], "Si": [3.54, 4.38]}, "guest_Voronoi_volume_A3": 15.9, "largest_move_of_the_host_A": 0.08, "guest_Bader_charge_e": 1.19, "segregation_energy_eV": 0.2}}], "lowest_form": {"segregation_energy_eV": {"r²SCAN": -1.23, "PBEsol": -1.2, "RPBE": -1.14}, "agreement": "The methods agree on the sign. In r²SCAN, PBEsol and RPBE the interface binds the guest. They span 0.09 eV, or 7% of the largest."}, "cohesion": {"method": "The cell is parted between its two materials by 13 Å of vacuum, with a dipole correction, and relaxed. The change in the work of separation is the guest's energy on the faces less that in its lowest form at the interface (Rice and Wang's measure), so a positive one strengthens it and a negative one embrittles it. This is ideal brittle parting, with no plasticity, and it matters only as far as the guest gathers there. r²SCAN relaxed 2 of the potential's forms on the faces. The two materials stay joined at the cell's second interface.", "lab_check": "This sort missed its lab check, of the sign of a guest's effect on adhesion. With the guest in the lowest form that counted on either face, r²SCAN (in some cases r²SCAN+rVV10) had the right sign in 12 of 13 cases where it lowers a measured adhesion, and in 6 of 11 where it raises one (3 of 11 before we found values on oxides' faces unsound, and stopped counting them). With the guest kept on the wire's face those were 9 of 13 and 9 of 11. Most of the measurements are loose, and a bare face can be far more reactive than a real one.", "doubts": ["The bare oxygen-rich face is far more reactive than a real one, and the lowest way of pairing its oxygens wasn't searched for.", "Some of these results are doubtful; see the notes after them."], "with_the_guest_on_the_face_of_the_wire": {"form": "in place of Ir, 2.1 Å beneath the outermost plane of the face of Ir", "r²SCAN": {"site_without_the_guest": {"neighbours": "12 Ir at a mean 2.71 Å", "Voronoi_volume_A3": 14.0}, "guest_to_neighbours_A": {"Ir": [2.61, 2.62, 2.62, 2.69, 2.69, 2.69, 2.7, 2.7, 2.7, 2.76, 2.77, 2.77]}, "guest_Voronoi_volume_A3": 13.8, "largest_move_of_the_host_A": 0.03, "guest_Bader_charge_e": 1.29, "change_in_work_function_eV": -0.07, "segregation_energy_eV": -0.42}, "change_in_work_of_separation_eV_per_guest": {"r²SCAN": 0.81, "PBEsol": 0.83, "RPBE": 0.76}, "at_this_coverage": {"r²SCAN": {"J_m2": 0.16, "percent_of_the_clean_work": 4.5}}, "agreement": "The methods agree on the sign. In r²SCAN, PBEsol and RPBE it raises the work of this parting, which may not be the easiest. They span 0.07 eV, or 8% of the largest."}, "with_the_guest_on_the_face_of_the_other_material": "No value is given. That parting may be the easier one.", "notes_on_the_results": {"doubts": ["So its faces are metastable, and the value of a guest that disturbs them is unsure by up to about 3.6 eV."]}}, "structure": {"about": "The lowest form at the interface, relaxed in r²SCAN, in Å, from the guest outwards. The interface is normal to z.", "cell": [[9.515, 2.354, 0.0], [-6.797, 7.063, 0.0], [0.9, 0.048, 23.887]], "atoms": "Mo 0.00 0.00 0.00; O -1.36 0.11 1.51; O 1.40 -0.10 1.51; Ir 2.61 0.05 -0.36; Ir -2.64 0.00 -0.37; Ir 1.28 2.37 -0.39; Ir -1.36 -2.34 -0.40; Ir 1.33 -2.36 -0.40; Ir -1.39 2.43 -0.38; Ir -0.02 -1.53 -2.48; Ir 1.30 0.80 -2.52; Ir -1.36 0.80 -2.53; Si 1.90 -1.40 2.42; Si -1.93 1.36 2.45; O 2.44 -2.51 1.34; O -2.55 2.42 1.36; O 0.74 -2.03 3.33; O -0.81 2.11 3.31; Ir 2.68 -1.55 -2.56; Ir -0.03 3.15 -2.50; Ir -2.75 -1.58 -2.52; O -1.79 -2.42 2.95; O 1.73 2.53 2.92; Ir 3.98 -2.28 -0.37; O -3.07 0.74 3.38; O 3.13 -0.94 3.32; Ir -4.04 2.33 -0.37; Si -0.67 -2.27 4.09; Si 0.62 2.33 4.06; Ir 4.03 0.79 -2.45; Ir -4.10 0.75 -2.46; Ir 2.70 3.15 -2.51; Ir 1.33 -3.94 -2.49; Ir -1.38 -3.94 -2.49; Ir -2.75 3.16 -2.57; Ir 1.33 -0.77 -4.72; Ir -0.02 1.58 -4.73; Ir -1.39 -0.77 -4.75; O 0.86 0.98 4.94; O -0.90 -0.98 5.05; Ir 5.45 0.02 -0.32; Ir -5.48 0.00 -0.32; Ir -0.03 -3.13 -4.74; O 5.45 0.04 1.63; Ir 2.70 1.59 -4.74; Ir -2.75 1.59 -4.74; O -5.50 -0.01 1.62; Si -0.02 0.06 5.94; Ir 5.40 -1.56 -2.46; O -0.67 -3.59 5.01; Si -4.24 0.76 4.48; O 0.65 3.58 5.09; Si 4.16 -1.51 4.42; Ir 4.06 -0.77 -4.72; Ir 2.69 -3.12 -4.74; Ir -2.74 -3.12 -4.72; Ir -1.38 3.94 -4.72; Ir -4.10 -0.77 -4.72; Ir 1.34 3.95 -4.74; O -4.44 -0.73 5.05; O 3.86 -3.06 4.77; O -5.61 1.32 3.85; Si 6.41 -0.92 2.52; Si -6.43 0.97 2.50; Ir -0.03 0.01 -6.97; O -1.03 0.91 6.85; O 5.67 -1.34 3.89; O 3.95 -0.65 5.76; O 1.02 -0.69 6.91; O -3.84 1.74 5.69; Ir 6.78 -2.34 -0.28; Ir -6.81 2.37 -0.29; O 6.74 -2.27 1.69; O -6.74 2.34 1.68; Ir -5.46 1.58 -4.72; Ir 2.70 0.01 -6.94; Ir -1.39 -2.34 -6.95; Ir 1.34 -2.34 -6.97; Ir 1.33 2.37 -6.96; Ir -2.75 0.00 -6.95; Ir -1.39 2.38 -6.96; O 2.11 -3.05 6.74; Si -3.43 3.24 6.11; Si 4.51 0.77 6.30; O 3.29 1.55 7.01; Si 1.75 -1.84 7.74; O -2.27 3.17 7.23; Si -1.45 1.99 7.97; Ir 4.05 -2.35 -6.97; Ir -4.10 2.36 -6.94; Ir 5.41 0.01 -6.97; Ir -5.46 0.01 -6.95; Si 3.30 2.97 7.79; O -0.14 2.67 8.61; O 3.06 -1.25 8.48; O 0.78 -2.41 8.88; Ir 1.34 0.80 -9.14; O 5.71 0.47 7.32; Ir -1.40 0.79 -9.17; O -1.80 -2.33 8.84; Ir -0.02 -1.54 -9.22; O -2.32 1.33 9.16; O -4.68 0.81 8.27; Ir -0.03 3.14 -9.14; Ir 2.70 -1.56 -9.15; Ir -2.75 -1.53 -9.23; O -6.83 1.72 6.79; O 2.41 2.96 9.12; Ir 6.78 -2.34 -6.93; Si -0.52 -2.13 9.77; Ir -1.38 -3.90 -9.12; Ir -6.82 2.37 -6.96; Ir 4.08 0.82 -9.16; Ir -4.11 0.81 -9.19; Ir 1.35 -3.89 -9.22; Ir -2.74 3.18 -9.21; O 7.14 -1.75 7.00; Si 0.96 2.74 9.78; Si -3.78 0.79 9.62; Si 6.52 -0.70 8.07; Si 8.23 -2.37 5.98; O -0.52 -0.72 10.55; Si 4.05 -1.55 9.72; O 1.01 1.39 10.65; Ir 5.41 -1.54 -9.20; O 5.56 -1.44 9.14; O -3.57 -0.60 10.45; Ir -0.02 1.52 -11.30; O -0.49 -3.29 10.94; Ir 1.39 -0.80 -11.33; Ir -1.41 -0.74 -11.37; Ir -6.81 0.83 -9.21; O 3.77 -0.37 10.88; O 3.77 -2.95 10.48; O 0.72 4.00 10.82; O -4.59 1.81 10.60; Ir 2.70 1.60 -11.29; Ir -2.73 1.59 -11.31; Ir -0.07 -3.14 -11.33; Ir 1.29 3.88 -11.31; Ir -2.73 -3.13 -11.32; Ir 4.07 -0.76 -11.33; Ir -1.35 3.91 -11.37; Ir 2.74 -3.13 -11.41; Ir -4.14 -0.74 -11.45; Ir -5.48 1.62 -11.36"}, "run_times": ["relaxations with the learned potential PET-MAD, which propose the guest's sites, 3 runs (108 to 146 atoms): 116 to 1,419 s each on 16 vCPUs (AMD EPYC, Intel Xeon).", "r²SCAN relaxation, 4 runs (108 to 109 atoms): 135 to 540 s each on 8 vCPUs (AMD EPYC, Intel Xeon).", "r²SCAN single point, with a search for lower electronic states, in the DFT code, 5 runs (108 to 146 atoms): 302 to 2,344 s each on 16 vCPUs (AMD EPYC, Intel Xeon).", "PBEsol stresses of the perfect crystal, for its lattice, in the DFT code (1 atoms): 5 s on 16 vCPUs (AMD EPYC).", "PBEsol single point, with a search for lower electronic states, in the DFT code, 2 runs (108 to 146 atoms): 203 to 1,074 s each on 16 vCPUs (AMD EPYC, Intel Xeon).", "PBEsol single point, with a search for lower electronic states, in the DFT code, 3 runs (108 to 146 atoms): 22 to 30 s each on one H200.", "RPBE stresses of the perfect crystal, for its lattice, in the DFT code (1 atoms): 5 s on 16 vCPUs (AMD EPYC).", "RPBE single point, with a search for lower electronic states, in the DFT code, 2 runs (108 to 146 atoms): 373 to 569 s each on 16 vCPUs (Intel Xeon).", "RPBE single point, with a search for lower electronic states, in the DFT code, 5 runs (108 to 146 atoms): 26 to 49 s each on one H100.", "r²SCAN relaxation, 2 runs (146 atoms): 18 to 28 s each on one H100.", "r²SCAN relaxation, 13 runs (146 to 147 atoms): 258 to 1,141 s each on 16 vCPUs (AMD EPYC, Intel Xeon).", "r²SCAN single point, with a search for lower electronic states, in the DFT code, 2 runs (146 atoms): 61 to 72 s each on one H200.", "r²SCAN single point, with a search for lower electronic states, in the DFT code, 6 runs (146 atoms): 52 to 81 s each on one H100.", "r²SCAN relaxation (146 atoms): 22 s on one H200.", "PBEsol single point, with a search for lower electronic states, in the DFT code, 2 runs (146 atoms): 34 s each on one H100."]}